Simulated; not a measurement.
{"material": "amorphous Lu₀.₆Hf₀.₄O₁.₇ on GaN", "family": "amorphous insulators on GaN and silicon carbide", "design": {"channel": "GaN", "host": "Lu", "guest": "Hf", "share": 0.4, "nitrogen": 0}, "what": "one periodic stack of amorphous Lu₀.₆Hf₀.₄O₁.₇ and GaN(0001), with two interfaces", "formula": "Ga120Hf16Lu24H18N120O77", "method": "Quenched from the melt with the learned potential PET-MAD, and partly relaxed in r²SCAN with the channel's inner planes held. The barriers use this stack's line-up, HSE06 edges for the channel, and dielectric-dependent PBE0 edges for the vibrating glass. The channel is two mirrored halves, whose backs are capped with hydrogen and face each other across a gap.", "check_against_measurements": {"summary": "Barriers for holes were compared with 18 photoemission values from three groups, mostly of simple oxides on GaN. A change of insulator within one group's values was 0.63 eV off, against 1.03 eV for predicting no change, but among the metal oxides alone it was hardly better than predicting no change. Barriers for electrons failed the same check (1.6 eV off, no better than no change), and oxynitrides, the interface's own dipole and the other properties are unchecked.", "properties": {"barrier for holes": {"bar": "missed, with an error in a change of 0.63 eV, where 0.5 was allowed and predicting no change gives 1.03", "least_change_taken_as_resolved": "0.65 eV"}}, "failed": {"barrier for electrons": "an error in a change of 1.63 eV, against a bar of 0.50 and 1.60 for predicting no change"}}, "known_limit": "Against 12 measured cases on GaN and SiC, ten of this method's conduction edges were within about 0.8 eV, as often high as low. MgO's was about 3 eV too low, and that of an oxide of Al and Ti 1.5 eV too high. So a change in the barrier for electrons between insulators was no better than predicting none.", "caveats": ["By our own rule, a cell is partly crystallised if its cations' strongest Bragg peak is over half a perfect crystal's. Glassy ones have 0.15 to 0.4 of it, and some lie between.", "The hybrid's gaps of these glasses can miss those of real films by about 2 eV either way. Silica's is 9.9 eV against a measured 8.9 (Afanas'ev and Stesmans, 2000), and MgO's barriers on GaN are 2.3 eV for holes and 0.1 for electrons, against a measured 1.2 and 2.8 (Supardan and colleagues, 2019)."], "quench_ps": 13.8, "partly_crystallised": false, "strongest_bragg_peak_of_the_cations": 0.253, "barriers_ev": {"electrons": 1.577, "holes": 1.275}, "r2scan_gap_at_one_k_point_ev": 2.308, "largest_force_left_ev_angstrom": 0.041, "structure_from_learned_potential": {"lattice_angstrom": [[9.567, 5.524, 0.0], [-9.567, 5.524, 0.0], [0.0, 0.0, 44.995]], "sites_fractional": [["Ga", 0.9976, 0.5016, 0.6242], ["Ga", 0.1604, 0.8335, 0.6247], ["Ga", 0.9972, 0.0045, 0.6237], ["Ga", 0.1633, 0.3352, 0.6228], ["Ga", 0.3301, 0.6655, 0.6237], ["Ga", 0.3266, 0.1631, 0.6216], ["Ga", 0.4985, 0.4988, 0.623], ["Ga", 0.6628, 0.8319, 0.6243], ["Ga", 0.496, 0.9994, 0.6245], ["Ga", 0.6689, 0.3339, 0.6225], ["Ga", 0.8296, 0.6665, 0.6227], ["Ga", 0.8301, 0.1664, 0.6238], ["N", 0.1636, 0.6675, 0.6101], ["N", 0.329, 0.9972, 0.6095], ["N", 0.163, 0.1684, 0.6084], ["N", 0.3313, 0.4998, 0.6093], ["N", 0.4968, 0.8331, 0.6095], ["N", 0.4984, 0.3306, 0.6095], ["N", 0.6641, 0.667, 0.6092], ["N", 0.8291, 0.9992, 0.6097], ["N", 0.6628, 0.1648, 0.6095], ["N", 0.8328, 0.5016, 0.6087], ["N", 0.9964, 0.836, 0.6097], ["N", 0.9961, 0.3346, 0.6094], ["Ga", 0.1663, 0.6668, 0.5663], ["Ga", 0.333, 0.9991, 0.566], ["Ga", 0.1658, 0.1668, 0.5654], ["Ga", 0.3331, 0.5001, 0.5658], ["Ga", 0.4998, 0.8334, 0.5662], ["Ga", 0.5001, 0.3332, 0.5658], ["Ga", 0.6665, 0.6672, 0.5658], ["Ga", 0.8327, 0.9996, 0.5662], ["Ga", 0.666, 0.166, 0.566], ["Ga", 0.8337, 0.5003, 0.5656], ["Ga", 1.0, 0.834, 0.5661], ["Ga", 0.9993, 0.3336, 0.566], ["N", 0.0, 0.5, 0.5516], ["N", 0.1667, 0.8333, 0.5516], ["N", 0.0, 0.0, 0.5516], ["N", 0.1667, 0.3333, 0.5516], ["N", 0.3333, 0.6667, 0.5516], ["N", 0.3333, 0.1667, 0.5516], ["N", 0.5, 0.5, 0.5516], ["N", 0.6667, 0.8333, 0.5516], ["N", 0.5, 0.0, 0.5516], ["N", 0.6667, 0.3333, 0.5516], ["N", 0.8333, 0.6667, 0.5516], ["N", 0.8333, 0.1667, 0.5516], ["Ga", 0.0, 0.5, 0.5081], ["Ga", 0.1667, 0.8333, 0.5081], ["Ga", 0.0, 0.0, 0.5081], ["Ga", 0.1667, 0.3333, 0.5081], ["Ga", 0.3333, 0.6667, 0.5081], ["Ga", 0.3333, 0.1667, 0.5081], ["Ga", 0.5, 0.5, 0.5081], ["Ga", 0.6667, 0.8333, 0.5081], ["Ga", 0.5, 0.0, 0.5081], ["Ga", 0.6667, 0.3333, 0.5081], ["Ga", 0.8333, 0.6667, 0.5081], ["Ga", 0.8333, 0.1667, 0.5081], ["N", 0.1667, 0.6667, 0.4939], ["N", 0.3333, 1.0, 0.4939], ["N", 0.1667, 0.1667, 0.4939], ["N", 0.3333, 0.5, 0.4939], ["N", 0.5, 0.8333, 0.4939], ["N", 0.5, 0.3333, 0.4939], ["N", 0.6667, 0.6667, 0.4939], ["N", 0.8333, 1.0, 0.4939], ["N", 0.6667, 0.1667, 0.4939], ["N", 0.8333, 0.5, 0.4939], ["N", 0.0, 0.8333, 0.4939], ["N", 1.0, 0.3333, 0.4939], ["Ga", 0.1667, 0.6667, 0.4504], ["Ga", 0.3333, 1.0, 0.4504], ["Ga", 0.1667, 0.1667, 0.4504], ["Ga", 0.3333, 0.5, 0.4504], ["Ga", 0.5, 0.8333, 0.4504], ["Ga", 0.5, 0.3333, 0.4504], ["Ga", 0.6667, 0.6667, 0.4504], ["Ga", 0.8333, 1.0, 0.4504], ["Ga", 0.6667, 0.1667, 0.4504], ["Ga", 0.8333, 0.5, 0.4504], ["Ga", 0.0, 0.8333, 0.4504], ["Ga", 1.0, 0.3333, 0.4504], ["N", 0.0, 0.5, 0.4362], ["N", 0.1667, 0.8333, 0.4362], ["N", 0.0, 0.0, 0.4362], ["N", 0.1667, 0.3333, 0.4362], ["N", 0.3333, 0.6667, 0.4362], ["N", 0.3333, 0.1667, 0.4362], ["N", 0.5, 0.5, 0.4362], ["N", 0.6667, 0.8333, 0.4362], ["N", 0.5, 0.0, 0.4362], ["N", 0.6667, 0.3333, 0.4362], ["N", 0.8333, 0.6667, 0.4362], ["N", 0.8333, 0.1667, 0.4362], ["Ga", 0.0, 0.5, 0.3927], ["Ga", 0.1667, 0.8333, 0.3927], ["Ga", 0.0, 0.0, 0.3927], ["Ga", 0.1667, 0.3333, 0.3927], ["Ga", 0.3333, 0.6667, 0.3927], ["Ga", 0.3333, 0.1667, 0.3927], ["Ga", 0.5, 0.5, 0.3927], ["Ga", 0.6667, 0.8333, 0.3927], ["Ga", 0.5, 0.0, 0.3927], ["Ga", 0.6667, 0.3333, 0.3927], ["Ga", 0.8333, 0.6667, 0.3927], ["Ga", 0.8333, 0.1667, 0.3927], ["N", 0.1667, 0.6667, 0.3785], ["N", 0.3333, 1.0, 0.3785], ["N", 0.1667, 0.1667, 0.3785], ["N", 0.3333, 0.5, 0.3785], ["N", 0.5, 0.8333, 0.3785], ["N", 0.5, 0.3333, 0.3785], ["N", 0.6667, 0.6667, 0.3785], ["N", 0.8333, 1.0, 0.3785], ["N", 0.6667, 0.1667, 0.3785], ["N", 0.8333, 0.5, 0.3785], ["N", 0.0, 0.8333, 0.3785], ["N", 1.0, 0.3333, 0.3785], ["H", 0.3333, 1.0, 0.3558], ["H", 0.1667, 0.1667, 0.3558], ["H", 0.3333, 0.5, 0.3558], ["H", 0.5, 0.8333, 0.3558], ["H", 0.6667, 0.6667, 0.3558], ["H", 0.6667, 0.1667, 0.3558], ["H", 0.8333, 0.5, 0.3558], ["H", 0.0, 0.8333, 0.3558], ["H", 1.0, 0.3333, 0.3558], ["Ga", 0.0041, 0.5013, 0.0009], ["Ga", 0.172, 0.8374, 0.9999], ["Ga", 0.0, 0.001, 0.9998], ["Ga", 0.169, 0.342, 0.9981], ["Ga", 0.3359, 0.6695, 0.0004], ["Ga", 0.334, 0.1688, 0.0011], ["Ga", 0.5022, 0.5009, 0.9995], ["Ga", 0.6695, 0.833, 0.0007], ["Ga", 0.5074, 0.0022, 0.0031], ["Ga", 0.6678, 0.3334, 0.0027], ["Ga", 0.8363, 0.6668, 0.9983], ["Ga", 0.8336, 0.1662, 0.0005], ["N", 0.1701, 0.6702, 0.0141], ["N", 0.3377, 0.0031, 0.0148], ["N", 0.1656, 0.1713, 0.0132], ["N", 0.3361, 0.503, 0.0137], ["N", 0.5025, 0.8309, 0.0153], ["N", 0.5004, 0.3353, 0.0148], ["N", 0.6699, 0.6652, 0.014], ["N", 0.8343, 0.9989, 0.0146], ["N", 0.6708, 0.1694, 0.0159], ["N", 0.8373, 0.5027, 0.0143], ["N", 0.0032, 0.8348, 0.0132], ["N", 0.001, 0.3341, 0.0145], ["Ga", 0.1674, 0.6674, 0.0577], ["Ga", 0.3336, 0.0004, 0.058], ["Ga", 0.1661, 0.1677, 0.0571], ["Ga", 0.3336, 0.5, 0.0574], ["Ga", 0.5004, 0.8322, 0.0583], ["Ga", 0.4998, 0.3339, 0.058], ["Ga", 0.6672, 0.6661, 0.0574], ["Ga", 0.8335, 0.9997, 0.0578], ["Ga", 0.6678, 0.1672, 0.0587], ["Ga", 0.8344, 0.5012, 0.0577], ["Ga", 0.0002, 0.8333, 0.0572], ["Ga", 0.0004, 0.3333, 0.0576], ["N", 0.0, 0.5, 0.0719], ["N", 0.1667, 0.8333, 0.0719], ["N", 0.0, 0.0, 0.0719], ["N", 0.1667, 0.3333, 0.0719], ["N", 0.3333, 0.6667, 0.0719], ["N", 0.3333, 0.1667, 0.0719], ["N", 0.5, 0.5, 0.0719], ["N", 0.6667, 0.8333, 0.0719], ["N", 0.5, 0.0, 0.0719], ["N", 0.6667, 0.3333, 0.0719], ["N", 0.8333, 0.6667, 0.0719], ["N", 0.8333, 0.1667, 0.0719], ["Ga", 0.0, 0.5, 0.1154], ["Ga", 0.1667, 0.8333, 0.1154], ["Ga", 0.0, 0.0, 0.1154], ["Ga", 0.1667, 0.3333, 0.1154], ["Ga", 0.3333, 0.6667, 0.1154], ["Ga", 0.3333, 0.1667, 0.1154], ["Ga", 0.5, 0.5, 0.1154], ["Ga", 0.6667, 0.8333, 0.1154], ["Ga", 0.5, 0.0, 0.1154], ["Ga", 0.6667, 0.3333, 0.1154], ["Ga", 0.8333, 0.6667, 0.1154], ["Ga", 0.8333, 0.1667, 0.1154], ["N", 0.1667, 0.6667, 0.1297], ["N", 0.3333, 1.0, 0.1297], ["N", 0.1667, 0.1667, 0.1297], ["N", 0.3333, 0.5, 0.1297], ["N", 0.5, 0.8333, 0.1297], ["N", 0.5, 0.3333, 0.1297], ["N", 0.6667, 0.6667, 0.1297], ["N", 0.8333, 1.0, 0.1297], ["N", 0.6667, 0.1667, 0.1297], ["N", 0.8333, 0.5, 0.1297], ["N", 0.0, 0.8333, 0.1297], ["N", 1.0, 0.3333, 0.1297], ["Ga", 0.1667, 0.6667, 0.1732], ["Ga", 0.3333, 1.0, 0.1732], ["Ga", 0.1667, 0.1667, 0.1732], ["Ga", 0.3333, 0.5, 0.1732], ["Ga", 0.5, 0.8333, 0.1732], ["Ga", 0.5, 0.3333, 0.1732], ["Ga", 0.6667, 0.6667, 0.1732], ["Ga", 0.8333, 1.0, 0.1732], ["Ga", 0.6667, 0.1667, 0.1732], ["Ga", 0.8333, 0.5, 0.1732], ["Ga", 0.0, 0.8333, 0.1732], ["Ga", 1.0, 0.3333, 0.1732], ["N", 0.0, 0.5, 0.1874], ["N", 0.1667, 0.8333, 0.1874], ["N", 0.0, 0.0, 0.1874], ["N", 0.1667, 0.3333, 0.1874], ["N", 0.3333, 0.6667, 0.1874], ["N", 0.3333, 0.1667, 0.1874], ["N", 0.5, 0.5, 0.1874], ["N", 0.6667, 0.8333, 0.1874], ["N", 0.5, 0.0, 0.1874], ["N", 0.6667, 0.3333, 0.1874], ["N", 0.8333, 0.6667, 0.1874], ["N", 0.8333, 0.1667, 0.1874], ["Ga", 0.0, 0.5, 0.2309], ["Ga", 0.1667, 0.8333, 0.2309], ["Ga", 0.0, 0.0, 0.2309], ["Ga", 0.1667, 0.3333, 0.2309], ["Ga", 0.3333, 0.6667, 0.2309], ["Ga", 0.3333, 0.1667, 0.2309], ["Ga", 0.5, 0.5, 0.2309], ["Ga", 0.6667, 0.8333, 0.2309], ["Ga", 0.5, 0.0, 0.2309], ["Ga", 0.6667, 0.3333, 0.2309], ["Ga", 0.8333, 0.6667, 0.2309], ["Ga", 0.8333, 0.1667, 0.2309], ["N", 0.1667, 0.6667, 0.2451], ["N", 0.3333, 1.0, 0.2451], ["N", 0.1667, 0.1667, 0.2451], ["N", 0.3333, 0.5, 0.2451], ["N", 0.5, 0.8333, 0.2451], ["N", 0.5, 0.3333, 0.2451], ["N", 0.6667, 0.6667, 0.2451], ["N", 0.8333, 1.0, 0.2451], ["N", 0.6667, 0.1667, 0.2451], ["N", 0.8333, 0.5, 0.2451], ["N", 0.0, 0.8333, 0.2451], ["N", 1.0, 0.3333, 0.2451], ["H", 0.3333, 1.0, 0.2678], ["H", 0.1667, 0.1667, 0.2678], ["H", 0.3333, 0.5, 0.2678], ["H", 0.5, 0.8333, 0.2678], ["H", 0.6667, 0.6667, 0.2678], ["H", 0.6667, 0.1667, 0.2678], ["H", 0.8333, 0.5, 0.2678], ["H", 0.0, 0.8333, 0.2678], ["H", 1.0, 0.3333, 0.2678], ["O", 0.1878, 0.6783, 0.789], ["Lu", 0.686, 0.0729, 0.9252], ["Lu", 0.5003, 0.3252, 0.9344], ["O", 0.01, 0.0215, 0.6651], ["Lu", 0.9052, 0.3943, 0.8719], ["O", 0.8439, 0.6632, 0.9567], ["O", 0.4944, 0.4992, 0.9577], ["Hf", 0.0947, 0.7524, 0.8767], ["O", 0.649, 0.8246, 0.6655], ["O", 0.8139, 0.8457, 0.7198], ["O", 0.3453, 0.5451, 0.9066], ["O", 0.6539, 0.4636, 0.7171], ["Hf", 0.9622, 0.159, 0.8157], ["O", 0.0138, 0.5145, 0.9595], ["Lu", 0.4172, 0.7734, 0.8667], ["O", 0.7099, 0.7615, 0.7816], ["O", 0.9658, 0.0181, 0.7853], ["Lu", 0.5696, 0.0796, 0.8137], ["O", 0.8744, 0.9774, 0.8398], ["O", 0.3273, 0.662, 0.665], ["O", 0.1261, 0.3216, 0.7898], ["O", 0.9975, 0.9939, 0.9577], ["Lu", 0.1782, 0.0186, 0.9334], ["Lu", 0.0239, 0.0093, 0.8735], ["O", 0.9798, 0.8269, 0.9035], ["O", 0.6914, 0.5174, 0.7753], ["Lu", 0.8124, 0.2612, 0.7605], ["Hf", 0.5526, 0.3378, 0.7535], ["O", 0.8385, 0.6631, 0.664], ["O", 0.0773, 0.2479, 0.7226], ["O", 0.47, 0.0776, 0.9179], ["Hf", 0.5077, 0.6639, 0.933], ["O", 0.382, 0.3139, 0.7718], ["O", 0.2734, 0.8371, 0.8484], ["O", 0.0181, 0.5991, 0.8434], ["O", 0.6305, 0.2461, 0.7787], ["Lu", 0.2718, 0.4126, 0.7486], ["O", 0.4444, 0.4429, 0.8367], ["O", 0.4037, 0.9272, 0.7877], ["O", 0.9797, 0.74, 0.7895], ["O", 0.1492, 0.8331, 0.666], ["Hf", 0.8318, 0.4737, 0.9359], ["O", 0.6592, 0.6908, 0.9057], ["O", 0.5183, 0.8453, 0.9123], ["O", 0.0451, 0.8624, 0.8417], ["O", 0.1162, 0.0246, 0.7204], ["O", 0.893, 0.4142, 0.7226], ["Hf", 0.7191, 0.6638, 0.7426], ["Hf", 0.8281, 0.8203, 0.9303], ["O", 0.1432, 0.3248, 0.664], ["Hf", 0.54, 0.622, 0.8103], ["O", 0.2449, 0.7335, 0.904], ["O", 0.1425, 0.191, 0.8438], ["Hf", 0.8815, 0.8367, 0.8109], ["Lu", 0.6602, 0.9951, 0.6905], ["O", 0.7305, 0.3892, 0.8481], ["O", 0.5471, 0.7659, 0.8339], ["O", 0.3117, 0.1654, 0.6628], ["Lu", 0.314, 0.8215, 0.688], ["Lu", 0.4878, 0.6485, 0.6889], ["O", 0.3289, 0.1758, 0.9604], ["Hf", 0.8296, 0.5078, 0.6896], ["Hf", 0.1745, 0.1905, 0.6887], ["O", 0.3428, 0.3306, 0.7122], ["Lu", 0.6226, 0.4833, 0.8671], ["O", 0.5204, 0.6026, 0.7348], ["Hf", 0.3747, 0.8782, 0.9364], ["Hf", 0.1605, 0.5335, 0.9278], ["O", 0.6834, 0.3501, 0.664], ["Lu", 0.835, 0.5237, 0.8109], ["Lu", 0.4947, 0.313, 0.6848], ["O", 0.9922, 0.3321, 0.8374], ["O", 0.2195, 0.0218, 0.7902], ["Lu", 0.2799, 0.0238, 0.7457], ["O", 0.3637, 0.5777, 0.787], ["O", 0.9916, 0.5673, 0.9035], ["O", 0.433, 0.1542, 0.8314], ["O", 0.4397, 0.2901, 0.8871], ["O", 0.211, 0.5636, 0.7349], ["O", 0.8223, 0.1633, 0.6647], ["Lu", 0.2517, 0.3728, 0.8745], ["O", 0.2607, 0.5507, 0.8483], ["O", 0.4846, 0.8295, 0.7157], ["Lu", 0.3057, 0.2243, 0.8134], ["O", 0.7971, 0.289, 0.9123], ["O", 0.1542, 0.1698, 0.9059], ["O", 0.5022, 0.4939, 0.6636], ["O", 0.2085, 0.8652, 0.9588], ["O", 0.834, 0.1513, 0.9604], ["O", 0.675, 0.8097, 0.9597], ["Lu", 0.9829, 0.8444, 0.6898], ["Lu", 0.3766, 0.7528, 0.7579], ["O", 0.9125, 0.6683, 0.7224], ["O", 0.1601, 0.3773, 0.9577], ["O", 0.5446, 0.0205, 0.8613], ["O", 0.9809, 0.493, 0.6659], ["O", 0.4703, 0.1726, 0.7251], ["O", 0.7823, 0.1304, 0.7985], ["O", 0.3383, 0.6818, 0.9575], ["O", 0.9504, 0.4511, 0.7842], ["O", 0.6682, 0.3388, 0.9618], ["O", 0.7373, 0.6473, 0.8317], ["Hf", 0.4206, 0.0982, 0.8742], ["O", 0.7943, 0.1132, 0.7277], ["Lu", 0.9343, 0.0402, 0.7405], ["Lu", 0.9762, 0.3214, 0.6911], ["Lu", 0.0103, 0.1951, 0.9331], ["O", 0.0736, 0.3691, 0.9], ["O", 0.6903, 0.4719, 0.9099], ["O", 0.4891, 0.9924, 0.6659], ["Lu", 0.0474, 0.6109, 0.7485], ["Hf", 0.1461, 0.4984, 0.8117], ["O", 0.2247, 0.9751, 0.8883], ["Hf", 0.1896, 0.8443, 0.8089], ["O", 0.2307, 0.8216, 0.7333], ["O", 0.5356, 0.9844, 0.9636], ["O", 0.8532, 0.0024, 0.9089]]}, "structure_after_r2scan": {"lattice_angstrom": [[9.567, 5.524, 0.0], [-9.567, 5.524, 0.0], [0.0, 0.0, 44.995]], "sites_fractional": [["Ga", 0.997, 0.4994, 0.6244], ["Ga", 0.1607, 0.8324, 0.6244], ["Ga", 0.9966, 0.0024, 0.6238], ["Ga", 0.1621, 0.333, 0.6228], ["Ga", 0.3296, 0.6639, 0.6235], ["Ga", 0.3265, 0.1622, 0.6213], ["Ga", 0.4988, 0.4973, 0.6225], ["Ga", 0.6615, 0.8288, 0.6243], ["Ga", 0.4965, 0.9978, 0.6246], ["Ga", 0.6683, 0.3327, 0.6223], ["Ga", 0.83, 0.6653, 0.6227], ["Ga", 0.829, 0.1641, 0.6236], ["N", 0.1628, 0.6658, 0.61], ["N", 0.3295, 0.9963, 0.6095], ["N", 0.1622, 0.1668, 0.6084], ["N", 0.3306, 0.4979, 0.6093], ["N", 0.4965, 0.8315, 0.6094], ["N", 0.4982, 0.3292, 0.6091], ["N", 0.6647, 0.6655, 0.6089], ["N", 0.8283, 0.9969, 0.6098], ["N", 0.6624, 0.1636, 0.6093], ["N", 0.8328, 0.5004, 0.6087], ["N", 0.9966, 0.8347, 0.6096], ["N", 0.9952, 0.3328, 0.6093], ["Ga", 0.1661, 0.6666, 0.5664], ["Ga", 0.3331, 0.9989, 0.5661], ["Ga", 0.1657, 0.1667, 0.5655], ["Ga", 0.3329, 0.4999, 0.5659], ["Ga", 0.4998, 0.8333, 0.5663], ["Ga", 0.5001, 0.333, 0.5657], ["Ga", 0.6668, 0.6672, 0.5658], ["Ga", 0.8326, 0.9993, 0.5663], ["Ga", 0.6659, 0.1658, 0.566], ["Ga", 0.8338, 0.5003, 0.5657], ["Ga", 0.9999, 0.8339, 0.5662], ["Ga", 0.9992, 0.3335, 0.5661], ["N", 0.0, 0.5, 0.5516], ["N", 0.1667, 0.8333, 0.5516], ["N", 0.0, 0.0, 0.5516], ["N", 0.1667, 0.3333, 0.5516], ["N", 0.3333, 0.6667, 0.5516], ["N", 0.3333, 0.1667, 0.5516], ["N", 0.5, 0.5, 0.5516], ["N", 0.6667, 0.8333, 0.5516], ["N", 0.5, 0.0, 0.5516], ["N", 0.6667, 0.3333, 0.5516], ["N", 0.8333, 0.6667, 0.5516], ["N", 0.8333, 0.1667, 0.5516], ["Ga", 0.0, 0.5, 0.5081], ["Ga", 0.1667, 0.8333, 0.5081], ["Ga", 0.0, 0.0, 0.5081], ["Ga", 0.1667, 0.3333, 0.5081], ["Ga", 0.3333, 0.6667, 0.5081], ["Ga", 0.3333, 0.1667, 0.5081], ["Ga", 0.5, 0.5, 0.5081], ["Ga", 0.6667, 0.8333, 0.5081], ["Ga", 0.5, 0.0, 0.5081], ["Ga", 0.6667, 0.3333, 0.5081], ["Ga", 0.8333, 0.6667, 0.5081], ["Ga", 0.8333, 0.1667, 0.5081], ["N", 0.1667, 0.6667, 0.4939], ["N", 0.3333, 1.0, 0.4939], ["N", 0.1667, 0.1667, 0.4939], ["N", 0.3333, 0.5, 0.4939], ["N", 0.5, 0.8333, 0.4939], ["N", 0.5, 0.3333, 0.4939], ["N", 0.6667, 0.6667, 0.4939], ["N", 0.8333, 1.0, 0.4939], ["N", 0.6667, 0.1667, 0.4939], ["N", 0.8333, 0.5, 0.4939], ["N", 0.0, 0.8333, 0.4939], ["N", 1.0, 0.3333, 0.4939], ["Ga", 0.1667, 0.6667, 0.4504], ["Ga", 0.3333, 1.0, 0.4504], ["Ga", 0.1667, 0.1667, 0.4504], ["Ga", 0.3333, 0.5, 0.4504], ["Ga", 0.5, 0.8333, 0.4504], ["Ga", 0.5, 0.3333, 0.4504], ["Ga", 0.6667, 0.6667, 0.4504], ["Ga", 0.8333, 1.0, 0.4504], ["Ga", 0.6667, 0.1667, 0.4504], ["Ga", 0.8333, 0.5, 0.4504], ["Ga", 0.0, 0.8333, 0.4504], ["Ga", 1.0, 0.3333, 0.4504], ["N", 0.0, 0.5, 0.4362], ["N", 0.1667, 0.8333, 0.4362], ["N", 0.0, 0.0, 0.4362], ["N", 0.1667, 0.3333, 0.4362], ["N", 0.3333, 0.6667, 0.4362], ["N", 0.3333, 0.1667, 0.4362], ["N", 0.5, 0.5, 0.4362], ["N", 0.6667, 0.8333, 0.4362], ["N", 0.5, 0.0, 0.4362], ["N", 0.6667, 0.3333, 0.4362], ["N", 0.8333, 0.6667, 0.4362], ["N", 0.8333, 0.1667, 0.4362], ["Ga", 0.0, 0.5, 0.3927], ["Ga", 0.1667, 0.8333, 0.3927], ["Ga", 0.0, 0.0, 0.3927], ["Ga", 0.1667, 0.3333, 0.3927], ["Ga", 0.3333, 0.6667, 0.3927], ["Ga", 0.3333, 0.1667, 0.3927], ["Ga", 0.5, 0.5, 0.3927], ["Ga", 0.6667, 0.8333, 0.3927], ["Ga", 0.5, 0.0, 0.3927], ["Ga", 0.6667, 0.3333, 0.3927], ["Ga", 0.8333, 0.6667, 0.3927], ["Ga", 0.8333, 0.1667, 0.3927], ["N", 0.1667, 0.6667, 0.3785], ["N", 0.3333, 1.0, 0.3785], ["N", 0.1667, 0.1667, 0.3785], ["N", 0.3333, 0.5, 0.3785], ["N", 0.5, 0.8333, 0.3785], ["N", 0.5, 0.3333, 0.3785], ["N", 0.6667, 0.6667, 0.3785], ["N", 0.8333, 1.0, 0.3785], ["N", 0.6667, 0.1667, 0.3785], ["N", 0.8333, 0.5, 0.3785], ["N", 0.0, 0.8333, 0.3785], ["N", 1.0, 0.3333, 0.3785], ["H", 0.3333, 1.0, 0.3558], ["H", 0.1667, 0.1667, 0.3558], ["H", 0.3333, 0.5, 0.3558], ["H", 0.5, 0.8333, 0.3558], ["H", 0.6667, 0.6667, 0.3558], ["H", 0.6667, 0.1667, 0.3558], ["H", 0.8333, 0.5, 0.3558], ["H", 0.0, 0.8333, 0.3558], ["H", 1.0, 0.3333, 0.3558], ["Ga", 0.0047, 0.5011, 0.0007], ["Ga", 0.1728, 0.8369, 0.9999], ["Ga", 0.0022, 0.0004, 0.9995], ["Ga", 0.1707, 0.343, 0.9985], ["Ga", 0.3368, 0.669, 0.0004], ["Ga", 0.3332, 0.1692, 0.001], ["Ga", 0.5032, 0.5011, 0.9993], ["Ga", 0.6707, 0.8335, 0.0004], ["Ga", 0.5095, 0.0037, 0.0023], ["Ga", 0.6683, 0.3331, 0.0025], ["Ga", 0.8372, 0.6662, 0.9985], ["Ga", 0.8365, 0.1667, 0.0004], ["N", 0.1709, 0.6695, 0.0141], ["N", 0.3395, 0.0039, 0.0145], ["N", 0.1655, 0.1714, 0.0135], ["N", 0.3381, 0.5037, 0.0139], ["N", 0.5037, 0.8321, 0.0149], ["N", 0.5012, 0.3354, 0.0147], ["N", 0.6709, 0.6657, 0.0139], ["N", 0.8361, 0.9987, 0.0144], ["N", 0.673, 0.1697, 0.0156], ["N", 0.8379, 0.5021, 0.0142], ["N", 0.0042, 0.8342, 0.0134], ["N", 0.0026, 0.3349, 0.0146], ["Ga", 0.1673, 0.6672, 0.0576], ["Ga", 0.3341, 0.0006, 0.0578], ["Ga", 0.1658, 0.1676, 0.0572], ["Ga", 0.3338, 0.5001, 0.0574], ["Ga", 0.5005, 0.8326, 0.058], ["Ga", 0.4998, 0.334, 0.0579], ["Ga", 0.6673, 0.6662, 0.0572], ["Ga", 0.8337, 0.9997, 0.0576], ["Ga", 0.6679, 0.1671, 0.0584], ["Ga", 0.8344, 0.5011, 0.0576], ["Ga", 0.0002, 0.8333, 0.0571], ["Ga", 0.0004, 0.3334, 0.0576], ["N", 0.0, 0.5, 0.0719], ["N", 0.1667, 0.8333, 0.0719], ["N", 0.0, 0.0, 0.0719], ["N", 0.1667, 0.3333, 0.0719], ["N", 0.3333, 0.6667, 0.0719], ["N", 0.3333, 0.1667, 0.0719], ["N", 0.5, 0.5, 0.0719], ["N", 0.6667, 0.8333, 0.0719], ["N", 0.5, 0.0, 0.0719], ["N", 0.6667, 0.3333, 0.0719], ["N", 0.8333, 0.6667, 0.0719], ["N", 0.8333, 0.1667, 0.0719], ["Ga", 0.0, 0.5, 0.1154], ["Ga", 0.1667, 0.8333, 0.1154], ["Ga", 0.0, 0.0, 0.1154], ["Ga", 0.1667, 0.3333, 0.1154], ["Ga", 0.3333, 0.6667, 0.1154], ["Ga", 0.3333, 0.1667, 0.1154], ["Ga", 0.5, 0.5, 0.1154], ["Ga", 0.6667, 0.8333, 0.1154], ["Ga", 0.5, 0.0, 0.1154], ["Ga", 0.6667, 0.3333, 0.1154], ["Ga", 0.8333, 0.6667, 0.1154], ["Ga", 0.8333, 0.1667, 0.1154], ["N", 0.1667, 0.6667, 0.1297], ["N", 0.3333, 1.0, 0.1297], ["N", 0.1667, 0.1667, 0.1297], ["N", 0.3333, 0.5, 0.1297], ["N", 0.5, 0.8333, 0.1297], ["N", 0.5, 0.3333, 0.1297], ["N", 0.6667, 0.6667, 0.1297], ["N", 0.8333, 1.0, 0.1297], ["N", 0.6667, 0.1667, 0.1297], ["N", 0.8333, 0.5, 0.1297], ["N", 0.0, 0.8333, 0.1297], ["N", 1.0, 0.3333, 0.1297], ["Ga", 0.1667, 0.6667, 0.1732], ["Ga", 0.3333, 1.0, 0.1732], ["Ga", 0.1667, 0.1667, 0.1732], ["Ga", 0.3333, 0.5, 0.1732], ["Ga", 0.5, 0.8333, 0.1732], ["Ga", 0.5, 0.3333, 0.1732], ["Ga", 0.6667, 0.6667, 0.1732], ["Ga", 0.8333, 1.0, 0.1732], ["Ga", 0.6667, 0.1667, 0.1732], ["Ga", 0.8333, 0.5, 0.1732], ["Ga", 0.0, 0.8333, 0.1732], ["Ga", 1.0, 0.3333, 0.1732], ["N", 0.0, 0.5, 0.1874], ["N", 0.1667, 0.8333, 0.1874], ["N", 0.0, 0.0, 0.1874], ["N", 0.1667, 0.3333, 0.1874], ["N", 0.3333, 0.6667, 0.1874], ["N", 0.3333, 0.1667, 0.1874], ["N", 0.5, 0.5, 0.1874], ["N", 0.6667, 0.8333, 0.1874], ["N", 0.5, 0.0, 0.1874], ["N", 0.6667, 0.3333, 0.1874], ["N", 0.8333, 0.6667, 0.1874], ["N", 0.8333, 0.1667, 0.1874], ["Ga", 0.0, 0.5, 0.2309], ["Ga", 0.1667, 0.8333, 0.2309], ["Ga", 0.0, 0.0, 0.2309], ["Ga", 0.1667, 0.3333, 0.2309], ["Ga", 0.3333, 0.6667, 0.2309], ["Ga", 0.3333, 0.1667, 0.2309], ["Ga", 0.5, 0.5, 0.2309], ["Ga", 0.6667, 0.8333, 0.2309], ["Ga", 0.5, 0.0, 0.2309], ["Ga", 0.6667, 0.3333, 0.2309], ["Ga", 0.8333, 0.6667, 0.2309], ["Ga", 0.8333, 0.1667, 0.2309], ["N", 0.1667, 0.6667, 0.2451], ["N", 0.3333, 1.0, 0.2451], ["N", 0.1667, 0.1667, 0.2451], ["N", 0.3333, 0.5, 0.2451], ["N", 0.5, 0.8333, 0.2451], ["N", 0.5, 0.3333, 0.2451], ["N", 0.6667, 0.6667, 0.2451], ["N", 0.8333, 1.0, 0.2451], ["N", 0.6667, 0.1667, 0.2451], ["N", 0.8333, 0.5, 0.2451], ["N", 0.0, 0.8333, 0.2451], ["N", 1.0, 0.3333, 0.2451], ["H", 0.3333, 1.0, 0.2678], ["H", 0.1667, 0.1667, 0.2678], ["H", 0.3333, 0.5, 0.2678], ["H", 0.5, 0.8333, 0.2678], ["H", 0.6667, 0.6667, 0.2678], ["H", 0.6667, 0.1667, 0.2678], ["H", 0.8333, 0.5, 0.2678], ["H", 0.0, 0.8333, 0.2678], ["H", 1.0, 0.3333, 0.2678], ["O", 0.1849, 0.6717, 0.7889], ["Lu", 0.6985, 0.0638, 0.9254], ["Lu", 0.4972, 0.3215, 0.9345], ["O", 0.0096, 0.0168, 0.6651], ["Lu", 0.9013, 0.3874, 0.8718], ["O", 0.843, 0.66, 0.9569], ["O", 0.4971, 0.5001, 0.9576], ["Hf", 0.0912, 0.7456, 0.876], ["O", 0.6429, 0.8138, 0.6652], ["O", 0.8137, 0.8437, 0.7199], ["O", 0.3484, 0.549, 0.9057], ["O", 0.6527, 0.4612, 0.7172], ["Hf", 0.9559, 0.1508, 0.8158], ["O", 0.0118, 0.5103, 0.9593], ["Lu", 0.4109, 0.7647, 0.8671], ["O", 0.7041, 0.755, 0.7818], ["O", 0.9603, 0.0107, 0.7855], ["Lu", 0.5625, 0.0727, 0.8136], ["O", 0.8705, 0.9709, 0.8401], ["O", 0.3245, 0.6577, 0.6646], ["O", 0.1207, 0.3129, 0.7895], ["O", 0.0052, 0.9905, 0.9576], ["Lu", 0.1903, 0.0158, 0.9316], ["Lu", 0.0232, 0.0042, 0.8733], ["O", 0.9825, 0.8229, 0.9039], ["O", 0.6875, 0.5132, 0.7754], ["Lu", 0.8091, 0.255, 0.7607], ["Hf", 0.5512, 0.3349, 0.7535], ["O", 0.8419, 0.6621, 0.6639], ["O", 0.0774, 0.2447, 0.7225], ["O", 0.4279, 0.0677, 0.9198], ["Hf", 0.5113, 0.6636, 0.9326], ["O", 0.3744, 0.301, 0.7704], ["O", 0.2657, 0.8211, 0.8472], ["O", 0.01, 0.5906, 0.8433], ["O", 0.6268, 0.2409, 0.7786], ["Lu", 0.2678, 0.4075, 0.7481], ["O", 0.44, 0.4369, 0.8364], ["O", 0.3975, 0.926, 0.7861], ["O", 0.9727, 0.731, 0.7891], ["O", 0.1513, 0.8322, 0.6656], ["Hf", 0.829, 0.4674, 0.9355], ["O", 0.6641, 0.6923, 0.906], ["O", 0.5193, 0.8456, 0.9122], ["O", 0.0354, 0.8498, 0.8413], ["O", 0.1197, 0.0234, 0.7206], ["O", 0.8891, 0.4091, 0.7226], ["Hf", 0.7171, 0.6613, 0.7428], ["Hf", 0.8341, 0.8178, 0.9309], ["O", 0.1371, 0.3181, 0.6637], ["Hf", 0.5354, 0.6172, 0.8105], ["O", 0.2432, 0.7345, 0.9043], ["O", 0.1385, 0.1867, 0.8437], ["Hf", 0.876, 0.8295, 0.8111], ["Lu", 0.6605, 0.9852, 0.6907], ["O", 0.7251, 0.3806, 0.848], ["O", 0.5401, 0.7615, 0.8334], ["O", 0.3115, 0.1652, 0.6623], ["Lu", 0.3139, 0.8179, 0.688], ["Lu", 0.4798, 0.6366, 0.689], ["O", 0.3221, 0.1801, 0.9607], ["Hf", 0.8282, 0.5047, 0.6895], ["Hf", 0.1738, 0.1879, 0.6885], ["O", 0.3427, 0.3385, 0.7103], ["Lu", 0.6209, 0.4786, 0.8667], ["O", 0.5193, 0.6002, 0.7352], ["Hf", 0.3767, 0.8748, 0.937], ["Hf", 0.1599, 0.5318, 0.9278], ["O", 0.6817, 0.3489, 0.6636], ["Lu", 0.8292, 0.5145, 0.8105], ["Lu", 0.4936, 0.3099, 0.685], ["O", 0.9849, 0.3244, 0.837], ["O", 0.2104, 0.0139, 0.7908], ["Lu", 0.2827, 0.0193, 0.747], ["O", 0.3594, 0.5699, 0.7868], ["O", 0.9899, 0.5609, 0.9035], ["O", 0.4286, 0.1514, 0.8311], ["O", 0.4373, 0.2923, 0.8869], ["O", 0.2102, 0.5603, 0.7345], ["O", 0.8173, 0.1561, 0.6643], ["Lu", 0.2552, 0.3678, 0.8748], ["O", 0.2546, 0.5415, 0.8483], ["O", 0.4828, 0.8245, 0.7157], ["Lu", 0.2991, 0.2189, 0.8128], ["O", 0.7864, 0.2793, 0.9117], ["O", 0.1598, 0.1676, 0.9053], ["O", 0.5046, 0.4918, 0.6628], ["O", 0.2094, 0.8605, 0.9592], ["O", 0.8445, 0.1525, 0.9604], ["O", 0.6775, 0.8132, 0.9593], ["Lu", 0.9861, 0.8414, 0.6904], ["Lu", 0.3747, 0.7477, 0.7579], ["O", 0.9119, 0.6648, 0.7223], ["O", 0.1656, 0.3801, 0.9581], ["O", 0.5353, 0.0158, 0.8621], ["O", 0.9776, 0.4866, 0.6659], ["O", 0.4676, 0.1713, 0.7247], ["O", 0.7754, 0.1219, 0.7985], ["O", 0.341, 0.6808, 0.9578], ["O", 0.9471, 0.4448, 0.7841], ["O", 0.6656, 0.3359, 0.9618], ["O", 0.7308, 0.6402, 0.8316], ["Hf", 0.4169, 0.0989, 0.874], ["O", 0.7987, 0.1129, 0.7269], ["Lu", 0.9374, 0.0373, 0.7406], ["Lu", 0.9691, 0.3118, 0.6915], ["Lu", 0.0238, 0.1947, 0.9339], ["O", 0.074, 0.3651, 0.9007], ["O", 0.6895, 0.4698, 0.9098], ["O", 0.4905, 0.987, 0.6658], ["Lu", 0.0447, 0.6055, 0.7482], ["Hf", 0.1419, 0.4907, 0.8116], ["O", 0.2167, 0.9744, 0.8834], ["Hf", 0.1798, 0.8343, 0.8088], ["O", 0.2275, 0.8168, 0.7331], ["O", 0.5419, 0.9907, 0.9627], ["O", 0.8585, 0.0023, 0.9094]]}, "definitions": "The barrier for holes is the channel's valence edge less the insulator's, and that for electrons is the insulator's conduction edge less the channel's. By our own rule, the glass's valence edge passes over one filled level for every 20 anions, which in oxides usually puts it 0.2 to 0.7 eV under the highest, and with nitrogen can put it further. Its conduction edge passes over up to as many empty levels that are spread over fewer than ten atoms.", "run_times": ["r²SCAN and HSE06 on the channel's crystal (4 atoms): 11 s on 16 vCPUs (Intel Xeon).", "melt, quench and vibrations of the glass with PET-MAD, 6 runs (100 atoms): 802 to 2,459 s each on 4 vCPUs (AMD EPYC, Intel Xeon).", "r²SCAN relaxation of the glass in the DFT code, 6 runs (100 atoms): 133 to 965 s each on 16 vCPUs (AMD EPYC, Intel Xeon).", "levels of the glass in the DFT code, once with HSE06 and twice with dielectric-dependent PBE0, 6 runs (100 atoms): 491 to 914 s each on 16 vCPUs (AMD EPYC).", "melt and quench of the insulator on the channel with PET-MAD, 10 runs (285 atoms): 1,176 to 3,725 s each on 16 vCPUs (AMD EPYC, Intel Xeon).", "r²SCAN relaxation of the stack in the DFT code, 10 runs (375 atoms): 430 to 641 s each on 16 vCPUs (AMD EPYC, Intel Xeon)."]}